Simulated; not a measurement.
{"formula": "Zn2GeSiP4", "space_group": "I-4", "property": "point defect", "of": {"defect": "C on P's site"}, "method": {"name": "HSE06 supercell at one k-point, with the atoms held where r²SCAN left them after a search in PBEsol, and corrected for its size", "program": "VASP 6.6.1, with our DFT code for the band gap and the permittivities, and pydefect 0.10.1 for the correction"}, "notes": ["Charges from +1 to −1 were calculated, in a supercell of 48 atoms whose images lie 10.1 Å apart. There, at one mean-value k-point, away from Γ, VASP relaxed ten defect structures with PBEsol, and then, with r²SCAN, the best at each charge that the defect held. A relaxation stops, often at its first step in the second functional, once it is predicted to gain under 4 meV more in the first or 8 meV in the second, and that gain is counted. One that runs out of steps may have up to 50 meV left. The size correction (after Kumagai and Oba) uses a static permittivity of 11.7 to 11.9 by axis.", "Only the nearest neighbours are listed, so longer bonds may be left out.", "A shallow level's depth isn't the hybrid's own, since the model takes its mass and permittivity from the study in r²SCAN.", "The remaining notes are on the crystal's structure and ground state.", "The gap in r²SCAN is typically 20 to 30% too narrow, by our tests."], "caution": "Some of these results are doubtful; see the notes after them.", "values": {"host_band_gap_eV": 1.89, "stable_charges": [0, -1], "transition_levels": [{"charges": "0/-1", "above_valence_band_eV": 0.04, "below_conduction_band_eV": 1.85, "kind": "shallow acceptor"}]}, "structure": {"cell": {"a": 5.413, "c": 10.595}, "sites": [["Zn", "2a", 0, 0, 0], ["Zn", "2c", 0, 0.5, 0.25], ["Ge", "2b", 0, 0, 0.5], ["Si", "2d", 0, 0.5, 0.75], ["P", "8g", 0.2395, 0.2563, 0.6277]], "relaxed_in": "r²SCAN", "starting_structure": "a calculated one from the Open Quantum Materials Database"}, "ground_state": {"method": "r²SCAN", "program": "our DFT code", "energy_above_hull_meV_per_atom": 0, "magnetic_order": "none"}, "notes_on_the_results": {"notes": ["VASP then ran HSE06 on two of the defect's structures and on the perfect cell, with the atoms held. Those are the states that were stable in r²SCAN or might become so, and the hybrid hasn't tested any other charge. The valence-band top is the perfect cell's highest level, moved by r²SCAN's step from its k-point to the true top, and the gap of 1.9 eV is HSE06's by our DFT code.", "As the Fermi level rises through the gap, the defect's charge goes from 0 to −1. (0/−1) is shallow: no deeper state of its hole was found, and a hydrogen-like model with a calculated band mass of 0.37 free-electron masses binds it by roughly 0.036 eV. No positive state was found to be stable in the gap.", "Counting from the valence-band top, the study from r²SCAN's energies, in the same gap, has (0/−1) shallow, about 0.036 eV from the valence-band top by a hydrogen-like model.", "At a charge of −1, it has 1 Si at 1.86 Å, 1 Ge at 1.99 Å and 2 Zn at 2.08 Å, where P had 1 Si at 2.26 Å, 1 Ge at 2.33 Å and 2 Zn at 2.36 Å.", "In HSE06 some of the charge is in a band at a charge of 0, so that state is left out.", "These further numbers aren't settled. A state at a charge of 0 isn't counted, since some of the charge is in a band. If it is counted, then by HSE06's own states, at 0 and −1, (0/−1) lies 0.11 eV above the valence-band top. The energy of so spread a hole depends on the cell. At its one k-point, the perfect crystal's highest filled level lies 0.24 eV below the valence-band top, and the hole gains up to 0.14 eV by exchange with itself."], "on_the_method": {"known_error": "Only two deep acceptors' levels were checked, which were 0.06 and 0.13 eV deeper than measured."}}, "run_times": {"this_property": ["Our DFT code, r²SCAN single point (8 atoms, 75 k-points): 7 s on 4 vCPUs (AMD EPYC).", "Our DFT code, HSE06 single point with band energies, 2 runs (8 atoms, 5×5×5 k-mesh): 62 s (bands at 1 k-point) and 91 s (bands at 3 k-points) on 16 vCPUs (AMD EPYC).", "Our DFT code, r²SCAN single point with band energies (8 atoms, 128 k-points, bands at 4 k-points): 10 s on 4 vCPUs (AMD EPYC).", "Our DFT code, r²SCAN DFPT Γ-point phonons, permittivity and Born charges with their ground state (8 atoms, 5×5×5 k-mesh, further k-points of its own for the field's response): 27 s on 16 vCPUs (AMD EPYC).", "pydefect, finite-size charge corrections, 10 runs: 2 s each on 4 vCPUs, summing to 20 s.", "Its runs, timed or not, include those on the perfect crystal, and the semilocal search for the defect's structures."]}}